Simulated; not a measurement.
{"formula": "Mg12Ag2Ga5", "space_group": "C2/m", "property": "relaxed structure and formation energy", "method": {"name": "r²SCAN", "program": "dft", "known_error": "On alloys and other crystals with few anions or none in our tests, it missed measured formation enthalpies by 0.05 eV per atom and volumes by 1.5% on average. Its competing phases and elements may have used any of our builds. Put on one zero, their energies agreed within 0.13 meV per atom in nine of ten, but about one magnetic run in fifty ended in another state."}, "notes": ["The hull is built from a list of measured and predicted phases of these elements, in the same method. Most of those were relaxed by a learned potential and then loosely by DFT, which in a few left the potential's cell as it was.", "In our tests the cohesive energies of 22 transition metals missed by 0.4 eV per atom on average, and a compound carries its elements' errors in proportion.", "The states at the Fermi level are averaged over about 0.1 eV.", "A label such as Mg1 counts that element's sites, in the structure's order.", "The formation energy is relative to hcp Mg, fcc Ag and α-Ga.", "Our list of phases has no other structure of this formula, so none was compared."], "structure": {"cell": {"a": 11.6, "b": 9.027, "c": 7.35, "beta": 95.98}, "sites": [["Mg", "4i", 0.1118, 0, 0.1288], ["Mg", "4i", 0.4174, 0, 0.2771], ["Mg", "8j", 0.1123, 0.278, 0.3765], ["Mg", "8j", 0.1414, 0.1722, 0.7776], ["Ag", "4g", 0, 0.3012, 0], ["Ga", "2c", 0, 0, 0.5], ["Ga", "4i", 0.2299, 0, 0.4866], ["Ga", "4i", 0.329, 0, 0.8973]], "relaxed_in": "r²SCAN", "before_relaxation": {"source": "a calculated one from the Alexandria database", "space_group": "C2/m", "cell": {"a": 11.793, "b": 9, "c": 7.43, "beta": 95.83}, "sites": [["Mg", "4i", 0.1114, 0, 0.1258], ["Mg", "4i", 0.4206, 0, 0.2791], ["Mg", "8j", 0.1116, 0.2776, 0.3753], ["Mg", "8j", 0.1453, 0.1749, 0.7769], ["Ag", "4g", 0, 0.2953, 0], ["Ga", "2c", 0, 0, 0.5], ["Ga", "4i", 0.2305, 0, 0.4805], ["Ga", "4i", 0.3305, 0, 0.9034]]}}, "values": {"formation_energy_eV_per_atom": -0.088, "energy_above_hull_meV_per_atom": 78, "cohesive_energy_eV_per_atom": 2.22, "band_gap_eV": 0.0, "states_at_fermi_level_per_eV_per_atom": 0.31, "unenhanced_sommerfeld_coefficient_mJ_per_K2_per_mol_of_atoms": 0.72, "density_g_per_cm3": 3.71, "volume_Å3_per_atom": 20.14, "magnetic_order": "none", "dimensions_of_bonding": 3, "is_polar": false, "nearest_neighbours_Å": {"Ga–Ga": 2.68, "Mg–Ag": 2.7, "Ag–Ga": 2.72, "Mg–Ga": 2.74}, "neighbours": {"Mg1": "3 Ga (1 at 2.84, 1 at 3.14 and 1 at 3.18 Å), 8 Mg at 3.05 to 3.60 Å and 2 Ag at 3.12 Å", "Mg2": "3 Ga (1 at 2.79, 1 at 2.87 and 1 at 3.33 Å), 2 Ag at 2.95 Å and 8 Mg at 3.05 to 3.62 Å", "Mg3": "4 Ga at 2.83 to 3.01 Å, 1 Ag at 2.94 Å and 7 Mg at 3.05 to 3.33 Å", "Mg4": "1 Ag at 2.70 Å, 3 Ga (1 at 2.74, 1 at 2.92 and 1 at 2.93 Å) and 7 Mg at 3.05 to 3.45 Å", "Ag": "8 Mg at 2.70 to 3.12 Å and 2 Ga at 2.72 Å", "Ga1": "2 Ga at 2.68 Å and 10 Mg (4 at 2.93, 4 at 3.01 and 2 at 3.14 Å) [icosahedron]", "Ga2": "2 Ga at 2.68 and 3.12 Å and 8 Mg at 2.79 to 2.93 Å", "Ga3": "2 Ag at 2.72 Å, 7 Mg at 2.74 to 3.33 Å and 1 Ga at 3.12 Å"}, "shortest_distances_of_other_pairs_Å": {"Ag–Ag": 3.59}, "lowest_mixture_of_other_formulas": [{"formula": "Mg2Ga", "space_group": "P-62c", "share_of_atoms": 0.789, "formation_energy_eV_per_atom": -0.154, "structure_is_from": "the Materials Project"}, {"formula": "MgAg", "space_group": "Pm-3m", "share_of_atoms": 0.21, "formation_energy_eV_per_atom": -0.211, "structure_is_from": "the Materials Project"}], "energy_above_that_mixture_meV_per_atom": 78}, "notes_on_the_results": {"notes": ["DFT reaches this structure both by itself and after a learned potential has taken the relaxation's first steps. No distortion of lower symmetry was looked for, except any that an order of spins or orbitals brings, so the crystal may be unstable against one.", "No moments survive from a start with parallel spins."]}, "run_times": {"relaxation_and_ground_state": ["The learned potential PET-MAD, first guess at the structure, which DFT may not use (19 atoms): 14 s on 4 vCPUs (AMD EPYC).", "r²SCAN single point, 2 runs (19 atoms, 24 k-points, spin-polarised): 30 to 34 s each on 4 vCPUs (Intel Xeon).", "r²SCAN single point, 6 runs (19 atoms): from 7 s (90 k-points, spin-polarised, light settings) to 36 s (100 k-points, spin-polarised, light settings) on 16 vCPUs, summing to 93 s.", "r²SCAN relaxation, 4 runs (19 atoms): from 15 s (45 k-points, 5 steps) to 1.9 min (294 k-points, 12 steps) on 16 vCPUs (Intel Xeon), summing to 3.5 min.", "r²SCAN single point with band energies (19 atoms, 147 k-points, bands at 181 k-points): 29 s on 16 vCPUs (Intel Xeon).", "Together these used 93 vCPU-minutes."]}}